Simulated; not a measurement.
{"property": "hyperfine couplings of a paramagnetic defect, as ESR and ENDOR would see them", "host": "Hf₀.₅Zr₀.₅O₂ in hafnia's polar orthorhombic form, with Hf and Zr in alternate (001) planes", "formula": "HfZrO4", "defect": "Mg on a site of Hf next to N on a site of O", "symbol": "Mg_Hf–N_O", "charge": 2, "spin_S": "1/2", "lies_on": "site 2 of O's 4 kinds (2 Hf and 1 Zr at a mean 2.11 Å in the crystal)", "method": "Every coupling is calculated by DFT, and not measured, in the plane-wave PAW program VASP 6.6.1 (a patched build), with the tensors as in Szász, Hornos, Marsman and Gali (Phys. Rev. B 88, 075202). Each is under its method's name: the screened hybrid HSE06; DD-PBE0, an unscreened hybrid with a share of 1/ε∞ = 0.205 of exact exchange (with ε∞ from r²SCAN in our DFT code); the meta-GGA r²SCAN; or the GGA PBEsol. With less exact exchange a trapped carrier tends to spread further. The cell has 144 sites, on r²SCAN's lattice from our DFT code, with the Γ point alone, a cutoff of 405 eV and the PAW files Hf_sv, Mg_pv, N, O and Zr_sv_GW. The starting structure and the spin came from an earlier search over sites, shapes and spins, in r²SCAN and HSE06 in our DFT code. HSE06 relaxed it at that spin, aiming at forces under 0.05 eV/Å. Each method was then made self-consistent at that one structure and spin, from HSE06's orbitals. The contact term includes VASP's perturbative term for the core's polarisation at N and O, which VASP finds with a GGA's potential in every method. It leaves out the frozen core's polarisation at Hf, Mg and Zr. No quadrupole coupling is given for Hf, as the field gradient there depends too much on the PAW file or on spin–orbit coupling. The calculation is scalar-relativistic, with no spin–orbit coupling, and so has no g shift and no orbital term. It has no vibrations either. Nuclear spins, moments and abundances are from EasySpin's table, after Stone (IAEA INDC(NDS)-0658 and 0650).", "lab_check": "For nuclei other than transition-metal guests' own, the method passed its check against 73 measured couplings of 45 centres: HSE06's median error in a coupling's size was 7%, with 65 within 30%. DD-PBE0's was 7%, r²SCAN's 10% and PBEsol's 19%. HSE06's median error in 16 measured quadrupole couplings' sizes was 8%, and 58 of 71 centres had the point group of their source's model. Signs weren't checked, and many of the measured values were read from abstracts or from others' tables. Another 8 measured centres have no finished calculation.", "known_error": "In tests in HSE06 on a few centres, the largest coupling of the atom with the most spin changed by up to 7% in a cell twice as large (5 centres, in SiC, AlN, Si₃N₄ and HfO₂), by up to 3% with a higher cutoff and finer grids (9 centres), and by under 1% when relaxed further (10). In the first two of those tests, weaker couplings changed by up to 11% and 6%. All of those were at the Γ point. For five more centres in smaller cells of InGaZnO₄, In₂O₃ and ZnO, three of them at a mean-value point, the higher cutoff and finer grids changed none by over 4%. In narrower gaps the spin reaches further, and the errors are larger: for Se⁺ in Si, in PBEsol, 512 sites on a mesh changed the nearest Si's coupling by about 20%, and a weaker one by over a factor of two. Each PAW file was tested on a few small radicals or free ions, against all-electron X2C in PySCF in the same functional, with the coupling's operator by our own code. Each isotope below has VASP's error in a for the worst test with s-like spin, and for the worst with pure p or d spin, whose a comes from polarisation alone, where there was such a test. Those errors are percentages of the all-electron HSE06 value, and a positive one lies on the side away from zero. With p or d spin, much of r²SCAN's and PBEsol's difference from HSE06 in a is this error in the core's treatment, so b and the atoms' spins compare the functionals more fairly. The field gradients weren't tested in that way. Quadrupole couplings of B, Zn, Ga, Ge and In may be somewhat off. Searching 61 defects again, with three times the random moves, found a lower state at 7 of their 183 stable charges (4%).", "definitions": "Couplings are for H = S·A·I, with the state's whole spin S, and include the sign of the isotope's magnetic moment. The isotropic part a is the contact term. The axial part b is half of the dipolar principal value of largest size, so an axial tensor has a + 2b along its axis and a − b across it. At g = 2, 28.0 MHz splits a line by 1 mT. Vzz is the electric field gradient's principal value of largest size, and η is |Vxx − Vyy|/|Vzz|. In the methods other than HSE06, b and Vzz are from the principal values whose axes lie nearest to HSE06's. An atom's spin is the net spin, in electrons, of all the space that is nearer to it than to any other atom, so a vacancy's is shared among its neighbours. The parts by angular momentum are those within its PAW sphere, which misses much of a diffuse orbital and can take in some of a neighbour's. Places are in Å from the defect's middle. They and the axes are in the Cartesian frame of the primitive cell below. A small v is a vacancy.", "notes": ["A small a of Zr is rough, and wasn't used in finding the point group. The couplings were calculated with VASP's fine grid doubled. "], "structure_in_HSE06": {"in_words": "One N lies between the sites, with 2 O at 1.34 to 1.36 Å, 1 Mg at 2.30 Å and 1 Hf at 2.31 Å. One Mg lies 0.56 Å from a 7-fold site of Hf, with 6 O at 1.93 to 2.33 Å and 1 N at 2.30 Å. A 3-fold site of O is empty, 1.34 Å from the N and 2.55 Å from the Mg. Those two atoms are 2.30 Å apart. Of the host's other atoms, these have drawn apart: Hf–O from 2.14 to 2.89 Å.", "atoms_as_element_x_y_z_spin": ["N 0.05 0.85 0.36 0.60", "Mg -0.98 -1.20 0.17 0.00", "O -1.05 0.81 -0.39 0.20", "O -0.25 0.47 1.63 0.13", "O -2.28 -1.72 1.51 0.00", "O 0.33 -1.94 -1.14 0.00", "O -2.47 -1.75 -1.12 0.00", "O 0.43 -2.04 1.47 0.00", "Hf 1.91 2.22 0.27 0.00", "Zr 1.55 -0.79 -2.52 0.00", "O 3.35 0.97 -0.57 0.00", "O 0.44 3.11 1.51 0.02", "O 0.30 2.99 -1.08 0.00", "O 2.32 1.03 1.96 0.00", "O -0.21 0.31 -3.07 0.00", "O 2.87 -1.63 -1.11 0.00", "O -1.68 -4.00 -0.50 0.00"]}, "spin_on_all_atoms_by_element": {"HSE06": {"Hf": 0.01, "Mg": 0.0, "N": 0.6, "O": 0.38, "Zr": 0.02}, "DD-PBE0": {"Hf": 0.01, "Mg": 0.0, "N": 0.59, "O": 0.38, "Zr": 0.02}, "r²SCAN": {"Hf": 0.01, "Mg": 0.0, "N": 0.58, "O": 0.39, "Zr": 0.02}, "PBEsol": {"Hf": 0.01, "Mg": 0.01, "N": 0.53, "O": 0.42, "Zr": 0.03}}, "isotopes": {"¹⁴N": {"I": "1", "γ/2π_MHz/T": 3.078, "Q_barn": 0.02044, "natural_abundance_percent": 99.632, "tests_on_radicals": {"with s-like spin": {"all_electron_a_in_HSE06_MHz": 127, "VASP's_error_percent": {"HSE06": 2, "r²SCAN": 13, "PBEsol": 5}}, "with pure p spin": {"all_electron_a_in_HSE06_MHz": 26.2, "VASP's_error_percent": {"HSE06": 6, "r²SCAN": 67, "PBEsol": 22}}, "VASP's_error_in_b_in_HSE06_percent": 3}}, "²⁵Mg": {"I": "5/2", "γ/2π_MHz/T": -2.608, "Q_barn": 0.199, "natural_abundance_percent": 10.0, "tests_on_radicals": {"with s-like spin": {"all_electron_a_in_HSE06_MHz": -177, "VASP's_error_percent": {"HSE06": 0, "r²SCAN": -6, "PBEsol": 0}}, "VASP's_error_in_b_in_HSE06_percent": 1}}, "¹⁷O": {"I": "5/2", "γ/2π_MHz/T": -5.774, "Q_barn": -0.0256, "natural_abundance_percent": 0.038, "tests_on_radicals": {"with s-like spin": {"all_electron_a_in_HSE06_MHz": -275, "VASP's_error_percent": {"HSE06": 3, "r²SCAN": 15, "PBEsol": 6}}, "with pure p spin": {"all_electron_a_in_HSE06_MHz": -58.8, "VASP's_error_percent": {"HSE06": 5, "r²SCAN": 69, "PBEsol": 19}}, "VASP's_error_in_b_in_HSE06_percent": 2}}, "⁹¹Zr": {"I": "5/2", "γ/2π_MHz/T": -3.975, "Q_barn": -0.176, "natural_abundance_percent": 11.22, "tests_on_radicals": {"with pure d spin": {"all_electron_a_in_HSE06_MHz": 241, "VASP's_error_percent": {"HSE06": 16, "r²SCAN": 58}}, "with s-like spin": {"all_electron_a_in_HSE06_MHz": -255, "VASP's_error_percent": {"HSE06": -12, "r²SCAN": -9, "PBEsol": -10}}, "VASP's_error_in_b_in_HSE06_percent": 0}}, "¹⁷⁷Hf": {"I": "7/2", "γ/2π_MHz/T": 1.728, "Q_barn": 3.37, "natural_abundance_percent": 18.6, "tests_on_radicals": {"with pure d spin": "none", "with s-like spin": {"all_electron_a_in_HSE06_MHz": 511, "VASP's_error_percent": {"HSE06": 10, "r²SCAN": 10, "PBEsol": 12}}, "VASP's_error_in_b_in_HSE06_percent": -7}}}, "about_the_shells": "No symmetry was imposed on the runs. The approximate point group has those of the crystal's operations that keep the nearby atoms within 0.07 Å (0.2 Å in a flexible network, if its bonds match), and the main spins and their couplings within 15%, in HSE06 or on a mesh if one was run. Spins and tensors are averaged over it, since the supercell and its k-point often have less symmetry than the defect. Where they split like nuclei by more than that, the group found is too low. A shell is the nuclei of one element that lie about as far from the defect's middle and whose principal values match within about 5% of the largest, by symmetry or by chance. Its values are their mean, and its place, neighbours and axis are those of one of them. Only the defect's own atoms, those with the most spin and the most strongly coupled are given, and none that lies nearly as close to the defect's image in the next cell. The values are for one frozen structure, whose spin can be gathered on fewer atoms than ESR finds. A real centre that hops or tunnels between like distortions shows their average, and one on another of the host's sites may differ.", "approximate_point_group": "C1", "shells": [{"nucleus": "¹⁴N", "count": 1, "role": "the defect's own and the one with the most spin in HSE06", "place_Å": "0.05 0.85 0.36", "neighbours": "2 O at 1.34 to 1.36 Å, 1 Mg at 2.30 Å and 1 Hf at 2.31 Å", "spin_on_each_atom": {"HSE06": 0.599, "DD-PBE0": 0.589, "r²SCAN": 0.58, "PBEsol": 0.53}, "spin_in_its_sphere_in_HSE06": {"s": 0.02, "p": 0.433}, "isotropic_a_MHz": {"HSE06": 36.0, "DD-PBE0": 32.7, "r²SCAN": 49.2, "PBEsol": 19.2}, "core's_part_of_a_in_HSE06_MHz": -36.4, "axial_b_MHz": {"HSE06": 36.8, "DD-PBE0": 36.2, "r²SCAN": 36.5, "PBEsol": 31.8}, "principal_values_in_HSE06_MHz": [110, -1.45, -0.13], "axis_of_b_in_HSE06": "-0.19 0.95 0.24", "quadrupole_coupling_eQVzz/h_MHz": {"HSE06": 4.67, "DD-PBE0": 4.67, "r²SCAN": 4.71, "PBEsol": 4.57}, "η_in_HSE06": 0.35}, {"nucleus": "²⁵Mg", "count": 1, "role": "the defect's own", "place_Å": "-0.98 -1.20 0.17", "from_the_nearest_atom_with_the_most_spin_Å": 2.3, "neighbours": "6 O at 1.93 to 2.33 Å and 1 N at 2.30 Å", "spin_on_each_atom": {"HSE06": 0.003, "DD-PBE0": 0.004, "r²SCAN": 0.004, "PBEsol": 0.006}, "spin_in_its_sphere_in_HSE06": {"s": -0.001, "p": -0.001, "d": 0.001}, "isotropic_a_MHz": {"HSE06": 1.66, "DD-PBE0": 1.49, "r²SCAN": 1.24, "PBEsol": 0.57}, "axial_b_MHz": {"HSE06": 0.18, "DD-PBE0": 0.18, "r²SCAN": 0.17, "PBEsol": 0.2}, "principal_values_in_HSE06_MHz": [2.02, 1.57, 1.4], "axis_of_b_in_HSE06": "-0.39 0.08 0.92", "quadrupole_coupling_eQVzz/h_MHz": {"HSE06": 12.4, "DD-PBE0": 12.3, "r²SCAN": 12.5, "PBEsol": 11.8}, "η_in_HSE06": 0.85}, {"nucleus": "¹⁷O", "count": 1, "place_Å": "-1.05 0.81 -0.39", "from_the_nearest_atom_with_the_most_spin_Å": 1.34, "neighbours": "1 N at 1.34 Å, 1 Mg at 2.09 Å, 1 Zr at 2.39 Å and 1 Hf at 2.89 Å", "spin_on_each_atom": {"HSE06": 0.197, "DD-PBE0": 0.199, "r²SCAN": 0.197, "PBEsol": 0.204}, "spin_in_its_sphere_in_HSE06": {"s": 0.004, "p": 0.156}, "isotropic_a_MHz": {"HSE06": -22.4, "DD-PBE0": -20.0, "r²SCAN": -31.2, "PBEsol": -9.8}, "core's_part_of_a_in_HSE06_MHz": 28.6, "axial_b_MHz": {"HSE06": -36.7, "DD-PBE0": -36.6, "r²SCAN": -36.0, "PBEsol": -35.1}, "principal_values_in_HSE06_MHz": [-95.8, 15.5, 13.1], "axis_of_b_in_HSE06": "-0.28 0.91 0.30", "quadrupole_coupling_eQVzz/h_MHz": {"HSE06": -12.3, "DD-PBE0": -12.2, "r²SCAN": -12.2, "PBEsol": -11.4}, "η_in_HSE06": 0.38}, {"nucleus": "¹⁷O", "count": 1, "place_Å": "-0.25 0.47 1.63", "from_the_nearest_atom_with_the_most_spin_Å": 1.36, "neighbours": "1 N at 1.36 Å, 2 Zr at 2.25 to 2.40 Å and 1 Mg at 2.33 Å", "spin_on_each_atom": {"HSE06": 0.127, "DD-PBE0": 0.13, "r²SCAN": 0.132, "PBEsol": 0.139}, "spin_in_its_sphere_in_HSE06": {"s": 0.003, "p": 0.095}, "isotropic_a_MHz": {"HSE06": -17.8, "DD-PBE0": -16.4, "r²SCAN": -25.0, "PBEsol": -9.84}, "core's_part_of_a_in_HSE06_MHz": 17.6, "axial_b_MHz": {"HSE06": -24.2, "DD-PBE0": -24.3, "r²SCAN": -24.6, "PBEsol": -24.2}, "principal_values_in_HSE06_MHz": [-66.2, 7.57, 5.38], "axis_of_b_in_HSE06": "-0.14 0.94 0.29", "quadrupole_coupling_eQVzz/h_MHz": {"HSE06": -12.7, "DD-PBE0": -12.6, "r²SCAN": -12.6, "PBEsol": -11.7}, "η_in_HSE06": 0.44}, {"nucleus": "⁹¹Zr", "count": 1, "place_Å": "-1.20 2.15 2.78", "from_the_nearest_atom_with_the_most_spin_Å": 3.02, "neighbours": "7 O at 2.09 to 2.29 Å", "spin_on_each_atom": {"HSE06": 0.011, "DD-PBE0": 0.011, "r²SCAN": 0.012, "PBEsol": 0.014}, "spin_in_its_sphere_in_HSE06": {"s": 0.004, "p": 0.002, "d": 0.006}, "isotropic_a_MHz": {"HSE06": -21.3, "DD-PBE0": -21.6, "r²SCAN": -21.2, "PBEsol": -23.9}, "axial_b_MHz": {"HSE06": -3.31, "DD-PBE0": -3.4, "r²SCAN": -3.44, "PBEsol": -3.99}, "principal_values_in_HSE06_MHz": [-27.9, -18.1, -17.9], "axis_of_b_in_HSE06": "-0.58 0.69 0.44", "quadrupole_coupling_eQVzz/h_MHz": {"HSE06": -32.5, "DD-PBE0": -32.6, "r²SCAN": -32.6, "PBEsol": -32.5}, "η_in_HSE06": 0.73}, {"nucleus": "¹⁷O", "count": 1, "place_Å": "0.44 3.11 1.51", "from_the_nearest_atom_with_the_most_spin_Å": 2.56, "neighbours": "2 Hf at 2.12 to 2.21 Å and 2 Zr at 2.13 to 2.29 Å", "spin_on_each_atom": {"HSE06": 0.016, "DD-PBE0": 0.016, "r²SCAN": 0.017, "PBEsol": 0.019}, "spin_in_its_sphere_in_HSE06": {"s": 0.001, "p": 0.012}, "isotropic_a_MHz": {"HSE06": -5.7, "DD-PBE0": -5.56, "r²SCAN": -6.73, "PBEsol": -5.02}, "core's_part_of_a_in_HSE06_MHz": 1.96, "axial_b_MHz": {"HSE06": -2.85, "DD-PBE0": -2.87, "r²SCAN": -3.13, "PBEsol": -3.08}, "principal_values_in_HSE06_MHz": [-11.4, -2.89, -2.81], "axis_of_b_in_HSE06": "0.30 0.82 0.48", "quadrupole_coupling_eQVzz/h_MHz": {"HSE06": -1.35, "DD-PBE0": -1.34, "r²SCAN": -1.34, "PBEsol": -1.28}, "η_in_HSE06": 0.23}, {"nucleus": "¹⁷⁷Hf", "count": 1, "place_Å": "1.91 2.22 0.27", "from_the_nearest_atom_with_the_most_spin_Å": 2.31, "neighbours": "6 O at 2.06 to 2.24 Å and 1 N at 2.31 Å", "spin_on_each_atom": {"HSE06": 0.004, "DD-PBE0": 0.005, "r²SCAN": 0.004, "PBEsol": 0.009}, "spin_in_its_sphere_in_HSE06": {"d": 0.004}, "isotropic_a_MHz": {"HSE06": -8.33, "DD-PBE0": -7.83, "r²SCAN": -10.7, "PBEsol": -6.18}, "axial_b_MHz": {"HSE06": 0.93, "DD-PBE0": 0.94, "r²SCAN": 0.87, "PBEsol": 1.0}, "principal_values_in_HSE06_MHz": [-9.88, -8.63, -6.47], "axis_of_b_in_HSE06": "0.86 0.13 -0.50"}, {"nucleus": "¹⁷O", "count": 1, "place_Å": "-2.37 3.17 -1.05", "from_the_nearest_atom_with_the_most_spin_Å": 3.64, "neighbours": "2 Hf at 2.10 to 2.36 Å and 2 Zr at 2.22 Å", "spin_on_each_atom": {"HSE06": 0.007, "DD-PBE0": 0.007, "r²SCAN": 0.008, "PBEsol": 0.01}, "spin_in_its_sphere_in_HSE06": {"p": 0.005}, "isotropic_a_MHz": {"HSE06": -2.6, "DD-PBE0": -2.62, "r²SCAN": -3.32, "PBEsol": -2.79}, "core's_part_of_a_in_HSE06_MHz": 0.87, "axial_b_MHz": {"HSE06": -1.26, "DD-PBE0": -1.31, "r²SCAN": -1.45, "PBEsol": -1.61}, "principal_values_in_HSE06_MHz": [-5.13, -1.36, -1.31], "axis_of_b_in_HSE06": "-0.48 0.82 -0.32", "quadrupole_coupling_eQVzz/h_MHz": {"HSE06": 0.93, "DD-PBE0": 0.92, "r²SCAN": 0.96, "PBEsol": 0.88}, "η_in_HSE06": 0.77}], "agreement_between_methods": {"about": "Each is against HSE06. The overlap is 1 − Σ|s − s′|/Σ(|s| + |s′|) over all atoms, and is 1 where their spins are the same. The counts and the mean are over the shells above that have a principal value of 5 MHz or more in HSE06, and the mean is of the changes' sizes, in the principal value whose axis lies nearest to that of HSE06's largest. DD-PBE0 has nearly HSE06's share of exact exchange in this host, so their agreement is little test.", "DD-PBE0": {"overlap_of_the_atoms'_spins": 0.99, "shells_with_the_same_sign_of_a": "7 of 7", "same_strongest_shell": true, "mean_change_in_the_largest_principal_value_percent": 3}, "r²SCAN": {"overlap_of_the_atoms'_spins": 0.98, "shells_with_the_same_sign_of_a": "7 of 7", "same_strongest_shell": true, "mean_change_in_the_largest_principal_value_percent": 13}, "PBEsol": {"overlap_of_the_atoms'_spins": 0.93, "shells_with_the_same_sign_of_a": "7 of 7", "same_strongest_shell": true, "mean_change_in_the_largest_principal_value_percent": 16}}, "host_crystal": {"space_group": "Pc", "primitive_cell_Å": ["0.0000 5.0511 0.0000", "-0.0077 0.0000 5.0781", "5.2654 0.0000 -0.0080"], "supercell_matrix": [[-2, 1, -1], [1, -2, -1], [-1, -2, 1]], "nearest_image_Å": 12.5}, "run_times": ["a rough start in PBEsol or PBEsol+U, an HSE06 relaxation, and the couplings in HSE06 and then in the three other methods, in VASP (144 atoms): 11,942 s on 16 vCPUs (AMD EPYC)."]}